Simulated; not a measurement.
{"material": "amorphous Co₆₃B₁₉Fe₁₃Cr₅", "nominal_atomic_percent": {"B": 19.0, "Co": 63.0, "Cr": 5.0, "Fe": 13.0}, "how_its_cells_were_made": "The learned potential PET-OMat-S 1.0 cooled 4 melts of about 100 atoms (starting temperature 2800 K) at 76 to 78 K/ps, with its pressure corrected to DFT's, to 45% of their starting temperature, and then to 300 K in a few ps. VASP, in r²SCAN at one k-point, with collinear spin from a ferromagnetic start, then relaxed each glass's atoms and volume at 0 K. So fast a quench leaves more disorder than a real glass has, and the composition may really crystallise or unmix.", "cell": "Number 2 of 3. One cell's values scatter about the glass's.", "atoms_in_the_cell": {"B": 19, "Co": 63, "Cr": 5, "Fe": 13}, "structure": {"method": "A learned potential's quench, relaxed in r²SCAN by VASP.", "cubic_cell_side_angstrom": 10.025, "positions_angstrom": {"B": [[6.46, 3.91, 7.29], [1.54, 8.37, 3.73], [8.04, 1.02, 8.69], [3.34, 9.34, 3.42], [6.38, 9.58, 1.36], [3.73, 1.77, 6.68], [7.44, 4.97, 8.64], [1.59, 4.44, 9.16], [4.71, 9.71, 8.61], [3.73, 4.79, 5.93], [0.97, 0.23, 1.45], [8.64, 7.39, 3.02], [2.26, 2.08, 3.87], [0.41, 4.55, 3.05], [3.53, 6.79, 8.18], [5.13, 6.71, 4.6], [1.05, 7.09, 1.18], [0.32, 5.59, 6.4], [3.81, 8.38, 7.37]], "Co": [[7.3, 9.32, 3.28], [4.33, 9.94, 0.67], [9.53, 8.59, 4.23], [6.84, 9.52, 7.83], [6.27, 0.9, 9.73], [1.18, 7.18, 5.34], [0.53, 6.63, 3.01], [9.84, 5.23, 8.39], [2.32, 8.65, 1.76], [9.02, 0.72, 2.23], [5.14, 8.74, 4.65], [0.47, 2.87, 4.29], [2.7, 9.01, 5.55], [6.46, 0.75, 5.23], [4.44, 3.64, 7.37], [4.17, 1.68, 8.75], [2.84, 3.13, 5.49], [5.75, 5.23, 5.86], [8.3, 3.1, 8.11], [4.93, 8.31, 2.25], [5.5, 5.84, 8.16], [0.68, 4.87, 1.06], [5.21, 0.52, 2.9], [4.72, 0.03, 6.7], [8.48, 4.3, 0.25], [1.17, 0.31, 3.61], [0.7, 2.24, 1.72], [2.19, 5.18, 7.28], [9.23, 5.07, 4.64], [4.47, 2.79, 3.2], [6.03, 3.48, 9.36], [3.27, 7.29, 3.76], [9.13, 8.86, 8.09], [2.91, 1.13, 2.2], [0.19, 3.5, 6.61], [7.76, 8.99, 5.72], [6.58, 3.69, 1.72], [4.42, 4.46, 1.47], [8.94, 0.97, 4.49], [3.71, 0.93, 4.68], [8.55, 1.02, 6.73], [6.31, 1.86, 7.46], [6.96, 1.91, 3.26], [0.32, 9.4, 6.21], [6.58, 5.73, 0.33], [8.16, 9.48, 0.14], [2.68, 5.97, 1.99], [2.33, 3.71, 2.7], [0.29, 2.97, 9.54], [8.79, 3.21, 2.71], [3.74, 6.78, 6.11], [9.07, 7.22, 6.37], [8.21, 2.03, 0.48], [4.13, 4.98, 3.99], [7.97, 3.0, 5.48], [7.62, 7.1, 8.45], [6.03, 7.62, 6.57], [0.79, 8.8, 9.74], [2.16, 0.78, 9.97], [3.16, 8.52, 9.27], [6.82, 4.41, 3.92], [2.57, 3.05, 0.45], [4.81, 2.21, 0.98]], "Cr": [[1.75, 5.09, 4.71], [5.35, 2.87, 5.36], [0.17, 1.01, 8.41], [7.29, 7.67, 1.49], [4.31, 6.74, 0.38]], "Fe": [[1.95, 6.42, 9.6], [1.35, 1.37, 5.9], [7.28, 6.9, 4.45], [7.99, 5.24, 6.62], [1.34, 7.64, 7.62], [2.42, 0.11, 7.68], [5.87, 8.29, 9.62], [2.14, 2.71, 7.96], [5.68, 6.12, 2.63], [3.71, 4.67, 9.28], [8.34, 5.48, 2.31], [9.3, 6.84, 0.04], [9.77, 8.63, 1.83]]}}, "density": {"method": "The volume that VASP's r²SCAN gave after the learned potential's quench.", "known_error": "Against 31 measured amorphous metals it was 3% high on average, and its root-mean-square error in a change was 9%.", "g_per_cm3": 8.08}}